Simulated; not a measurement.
{"formula": "Sc4AuSiC2", "space_group": "P-6m2", "property": "electric field gradients and quadrupole couplings", "method": {"name": "r²SCAN", "program": "dft", "known_error": "These runs use's own PAW data, which differ from the ground state's."}, "notes": ["The gradients are for atoms at rest. Vzz is the tensor's principal value of largest size. A coupling is the size of eQVzz/h, for the isotope's tabulated quadrupole moment Q (Stone, IAEA, INDC(NDS)-0833, 2021). A site's number counts its element's sites in the structure's order.", "Spin–orbit coupling is left out, which can move the gradients at and beside Au. In our tests it moved some heavy elements' by next to nothing, and Bi's in Bi₂Se₃ by over half."], "caution": "Some of these results are doubtful; see the notes after them.", "values": {"sites": {"Sc1": {"Vzz_1e21_V_per_m2": -0.31, "asymmetry": 0.0, "isotope": "45Sc", "quadrupole_coupling_size_MHz": 1.66, "highest_NQR_line_MHz": 0.356}, "Sc2": {"Vzz_1e21_V_per_m2": 2.14, "asymmetry": 0.0, "isotope": "45Sc", "quadrupole_coupling_size_MHz": 11.4, "highest_NQR_line_MHz": 2.44}, "Au": {"Vzz_1e21_V_per_m2": 26.8, "asymmetry": 0.0, "Vzz_axis": "along c", "isotope": "197Au", "quadrupole_coupling_size_MHz": 354, "highest_NQR_line_MHz": 177}, "Si": {"Vzz_1e21_V_per_m2": -9.93, "asymmetry": 0.0}, "C": {"Vzz_1e21_V_per_m2": 0.58, "asymmetry": 0.0}}}, "structure": {"cell": {"a": 3.367, "c": 13.463}, "sites": [["Sc", "2g", 0, 0, 0.3426], ["Sc", "2h", "1/3", "2/3", 0.1616], ["Au", "1a", 0, 0, 0], ["Si", "1d", "1/3", "2/3", 0.5], ["C", "2i", "2/3", "1/3", 0.246]], "relaxed_in": "r²SCAN", "starting_structure": "a calculated one from the Open Quantum Materials Database"}, "ground_state": {"method": "r²SCAN", "program": "dft", "energy_above_hull_meV_per_atom": 72, "magnetic_order": "none", "kind_of_order_is_decided_in_this_method": false}, "notes_on_the_results": {"notes": ["By Löwdin's projections in the DFT code, Au's d orbitals hold 9.71 electrons, and dxy + dx²−y² − (dxz + dyz)/2 − dz² is +0.04, with z along the axis of Vzz. These counts move charge from anions to cations, so they compare only between sites with like neighbours, and to about 0.03 electron. A positive imbalance makes Vzz more positive, but uneven p orbitals, which aren't counted, often outweigh it.", "The gradient at Au is less sure than the known error says. Those of linear gold(I) were 11 to 38% too small, and those of square-planar gold(III) up to 1.9 mm/s off, most of all where the measured one is near zero.", "At Sc1, Sc2, Si and C, a coarser mesh of k-points may change the gradient by up to a quarter, or by 0.04 × 10²¹ V/m² where it is small.", "The remaining notes are on the crystal's structure and ground state.", "The magnetic order is undecided, since the lowest states are too close to rank with confidence."]}, "run_times": {"this_property": ["r²SCAN single point with electric field gradients (8 atoms, 3,456 k-points): 1.8 min on 4 vCPUs (Intel Xeon).", "r²SCAN single point with electric field gradients on a coarser k-mesh as a check (8 atoms, 1,805 k-points): 31 s on 4 vCPUs (Intel Xeon).", "r²SCAN single point (8 atoms, 900 k-points): 27 s on 4 vCPUs (AMD EPYC).", "Together these used 11 vCPU-minutes."]}}